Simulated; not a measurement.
{"material": "amorphous SiO₂/largely crystalline HfO₂ with an oxide layer of 75% Tm and 25% In", "family": "dipole layers between amorphous silica and largely crystalline hafnia", "design": {"dopant": "Tm", "codopant": "In", "share": 25}, "added_cations_1e14_per_cm2": {"In": 1.81, "Tm": 5.44}, "method": "Learned potentials made this structure. NEP89 quenched the two films, and PET-MAD relaxed them, and then, with every mass set to 25 u, melted the middle of the stack at 5000 K, held it at 3200 K for 4.5 ps, cooled it to 1400 K in 9 ps and then to 100 K, and relaxed it. r²SCAN in our DFT code at 500 eV (PAW, Γ point, dipole correction) then relaxed it for up to 12 steps, towards 0.12 eV/Å. Atoms tagged 0 stayed where the potentials put them, and those tagged 2 moved as one body. The undoped stacks' and crystalline oxides' values were calculated beforehand in our DFT code, with the same PAW files. A threshold shift is the vacuum step of a blank, which is the same stack with a layer of HfO₂, less this stack's. The learned potential is poor for open 4f shells, so it melted Lu in place of Tm, and only the DFT relaxation tells the two apart. There Tm is trivalent, with its 4f electrons held in the core, so their levels are left out of the gap.", "check_against_measurements": "This method missed its check: for six elements, differences between mean shifts were 0.32 V off, where 0.25 was allowed and predicting no change gives 0.44. That supports a large change's direction, and not its size. The other quantities are unchecked. No measured shift was compared for In. No measured shift was compared for Tm.", "limits": "There is no silicon channel, gate metal or fixed charge, and the layer was put at the interface by hand. The potentials have no explicit long-range electrostatics. PET-MAD's energies favour large dipoles more than r²SCAN's do, so it probably exaggerates differences between layers. The slab's free faces can set its gap. The melt's height is fixed by an assumed volume for each oxide, which the added thickness mostly repeats.", "note": "This is one small glass. Its step scatters from glass to glass by 0.6 to 1.2 V, depending on the layer, so only the mean of many is a prediction. A state's shares are as our DFT code divides it among the atoms, and another division would give other shares.", "caution": "Some of these results are doubtful; see the notes after them.", "zero_of_the_shifts": "The blank only adds HfO₂ to HfO₂, which should shift nothing, yet its vacuum step lies 0.26 ± 0.05 V from that of the stack with no layer, for an unknown cause. So the zero of these shifts is unsure by about that much, and those from the blank were mostly more negative than the measured ones. This layer's mean shift is negative from the blank and positive from the stack with no layer, so the calculation doesn't show which way it moves a threshold.", "threshold_shift_of_all_cells_V": {"mean": -0.171, "standard_error": 0.075, "cells": 128, "mean_from_the_stack_with_no_layer": 0.094}, "r2SCAN": {"vacuum_step_hafnia_less_silica_eV": -0.234, "slab_gap_eV": 3.761, "highest_filled_state_shares": {"O": 0.95, "Si": 0.0, "Hf": 0.05, "Tm": 0.0, "In": 0.0}, "lowest_empty_state_shares": {"O": 0.62, "Si": 0.07, "Hf": 0.09, "Tm": 0.1, "In": 0.12}, "threshold_shift_V": -1.354, "largest_force_left_eV_per_angstrom": 0.059, "dopants": {"In": {"effective_coordination_number": 4.74, "oxygen_bond_angstrom": 2.145, "share_of_its_oxygens_on_Si": 0.5, "share_of_its_oxygens_on_Hf": 0.75}, "Tm": {"effective_coordination_number": 4.87, "oxygen_bond_angstrom": 2.171, "share_of_its_oxygens_on_Si": 0.48, "share_of_its_oxygens_on_Hf": 0.52}}, "Si_O_Si_bridges": 40, "oxygens_on_one_Si": 16, "O_O_bonds": 0}, "structure_from_the_learned_potentials": {"cell_angstrom": [10.5, 10.5, 29.0], "elements": "O Si O O Si O O O O O O O Si Si O O Si Si O O Si O O O O O O Si Si O Si Si O Si Si Si O Si O O O Si Si O O O O O Si Si O O Si Si O O O O O O Si O O O O Si O O O O Si O O O O Hf O O Hf O O O O O O O Hf O O O O O O Hf O O O O Hf O O O Hf Hf O O Hf Hf O O O O O O O O Hf O Hf O Hf Hf O Hf O Hf O Hf O Hf Hf O Hf O O Hf O Hf Hf O O Hf O Hf O O O O Tm Tm O O Tm Tm Tm In O In O O O O Tm O", "tags": "11101010001001110000010010011111101100010101111100010010000101001011001012222211221111222121212211221211112221111112122212222121211121212221121111111111111111111111", "positions_angstrom": [[0.159, 5.112, 12.157], [2.196, 8.691, 12.225], [9.327, 10.026, 12.128], [10.174, 3.996, 5.248], [5.971, 2.07, 11.794], [6.128, 1.006, 5.726], [5.672, 1.52, 10.28], [4.032, 7.667, 8.35], [0.287, 7.834, 7.564], [8.171, 8.088, 7.914], [3.782, 2.791, 17.92], [9.475, 1.37, 5.64], [5.433, 10.312, 6.62], [3.026, 5.165, 9.364], [2.842, 8.613, 10.737], [4.87, 0.308, 15.467], [9.619, 8.668, 8.314], [2.504, 10.096, 6.882], [2.319, 4.42, 5.627], [2.261, 8.677, 6.08], [0.765, 8.012, 6.02], [6.906, 7.255, 9.888], [1.303, 0.606, 6.509], [10.314, 9.224, 5.409], [6.39, 7.973, 12.371], [5.412, 8.695, 6.303], [7.575, 3.194, 5.55], [3.936, 6.794, 14.018], [7.336, 5.967, 17.134], [4.594, 5.861, 12.886], [7.166, 6.983, 11.436], [6.046, 0.922, 14.516], [10.066, 3.96, 9.847], [4.936, 7.294, 7.045], [5.157, 5.007, 11.651], [0.656, 4.029, 11.089], [6.409, 2.52, 7.852], [6.594, 1.3, 8.914], [6.242, 6.45, 7.492], [2.093, 4.241, 10.338], [8.523, 5.543, 8.472], [9.731, 8.584, 11.478], [10.264, 0.127, 6.293], [8.096, 1.162, 9.446], [3.647, 5.838, 15.285], [2.174, 6.609, 9.263], [4.104, 5.731, 18.062], [9.91, 8.721, 9.889], [9.132, 2.937, 5.957], [0.816, 5.0, 5.88], [6.099, 10.469, 8.103], [0.626, 8.185, 12.167], [6.217, 2.586, 6.227], [9.75, 4.507, 8.346], [9.617, 1.259, 15.574], [9.269, 3.171, 7.561], [0.504, 5.069, 7.478], [4.152, 6.164, 6.169], [0.719, 6.55, 5.316], [2.411, 10.151, 12.856], [3.755, 4.588, 6.4], [6.751, 5.413, 11.62], [2.544, 9.824, 8.474], [3.454, 4.271, 7.963], [2.722, 7.574, 13.276], [7.463, 6.754, 8.485], [4.404, 5.365, 10.247], [5.312, 1.153, 13.013], [3.888, 0.28, 6.48], [4.923, 3.544, 5.901], [2.78, 8.214, 9.176], [9.679, 10.195, 7.756], [0.977, 2.241, 18.482], [2.762, 2.435, 21.732], [0.036, 2.426, 21.926], [4.166, 7.676, 22.222], [2.794, 0.678, 23.683], [8.046, 0.678, 23.683], [0.129, 4.121, 18.232], [8.891, 7.851, 14.305], [0.03, 5.923, 21.931], [8.04, 4.177, 23.697], [1.528, 4.355, 19.71], [9.03, 0.698, 19.974], [4.696, 8.064, 14.719], [9.969, 9.053, 17.61], [9.413, 4.173, 22.222], [2.79, 4.175, 23.692], [0.355, 0.672, 23.741], [8.935, 2.922, 17.789], [2.754, 5.921, 21.735], [6.859, 4.225, 19.789], [8.003, 5.921, 21.736], [8.155, 5.924, 19.715], [8.013, 2.437, 21.736], [0.037, 9.421, 21.923], [0.747, 3.42, 16.308], [3.826, 7.62, 20.16], [1.504, 2.426, 23.314], [8.043, 7.674, 23.687], [4.023, 4.121, 20.107], [5.602, 7.681, 23.752], [2.657, 6.057, 19.446], [9.747, 6.083, 13.694], [2.731, 8.065, 16.498], [9.362, 4.229, 19.996], [4.166, 4.177, 22.221], [6.755, 2.429, 23.319], [5.283, 9.426, 21.93], [4.634, 9.237, 18.132], [1.232, 10.338, 19.671], [8.906, 5.776, 17.659], [1.578, 7.803, 18.926], [1.314, 5.696, 17.506], [9.291, 7.603, 20.101], [0.352, 7.674, 23.747], [0.928, 1.365, 16.555], [5.606, 0.677, 23.744], [9.418, 7.672, 22.219], [5.599, 4.177, 23.75], [10.024, 9.478, 19.497], [4.172, 0.679, 22.218], [2.791, 7.674, 23.689], [6.75, 5.926, 23.322], [5.287, 2.43, 21.929], [7.976, 2.462, 19.506], [5.279, 5.929, 21.936], [0.858, 7.74, 16.858], [2.76, 9.425, 21.734], [5.33, 4.049, 18.467], [1.916, 4.829, 15.446], [0.687, 6.354, 15.048], [1.503, 9.422, 23.314], [2.252, 3.868, 13.814], [8.012, 9.424, 21.734], [2.644, 2.524, 19.606], [0.349, 4.173, 23.748], [9.423, 0.674, 22.216], [6.753, 9.426, 23.316], [3.811, 0.77, 19.922], [8.803, 7.217, 11.729], [1.499, 5.921, 23.318], [6.672, 6.552, 18.546], [2.98, 9.368, 19.473], [7.266, 10.316, 14.434], [7.537, 2.244, 12.081], [6.564, 2.278, 15.154], [0.766, 9.306, 15.375], [2.889, 9.763, 15.156], [2.432, 1.997, 13.0], [5.027, 3.417, 11.94], [2.549, 0.258, 17.219], [6.79, 8.287, 14.358], [4.695, 0.809, 17.604], [9.519, 9.96, 14.447], [8.321, 3.049, 15.774], [6.295, 2.047, 18.53], [4.705, 7.458, 17.036], [0.655, 2.481, 11.691], [1.993, 1.32, 14.875], [6.728, 7.064, 16.121], [6.672, 4.509, 16.883], [9.161, 1.495, 11.115], [8.81, 4.718, 14.629]]}, "structure_after_r2SCAN": {"cell_angstrom": [10.5, 10.5, 29.0], "elements": "O Si O O Si O O O O O O O Si Si O O Si Si O O Si O O O O O O Si Si O Si Si O Si Si Si O Si O O O Si Si O O O O O Si Si O O Si Si O O O O O O Si O O O O Si O O O O Si O O O O Hf O O Hf O O O O O O O Hf O O O O O O Hf O O O O Hf O O O Hf Hf O O Hf Hf O O O O O O O O Hf O Hf O Hf Hf O Hf O Hf O Hf O Hf Hf O Hf O O Hf O Hf Hf O O Hf O Hf O O O O Tm Tm O O Tm Tm Tm In O In O O O O Tm O", "tags": "11101010001001110000010010011111101100010101111100010010000101001011001012222211221111222121212211221211112221111112122212222121211121212221121111111111111111111111", "positions_angstrom": [[0.163, 5.192, 12.084], [2.134, 8.698, 12.207], [9.277, 10.079, 12.015], [10.174, 3.996, 5.248], [5.934, 2.099, 11.743], [6.128, 1.006, 5.726], [5.641, 1.522, 10.243], [4.032, 7.667, 8.35], [0.287, 7.834, 7.564], [8.171, 8.088, 7.914], [3.709, 2.714, 17.752], [9.475, 1.37, 5.64], [5.433, 10.312, 6.62], [3.024, 5.175, 9.343], [2.768, 8.603, 10.719], [4.976, 0.224, 15.389], [9.619, 8.668, 8.314], [2.504, 10.096, 6.882], [2.319, 4.42, 5.627], [2.261, 8.677, 6.08], [0.765, 8.012, 6.02], [6.87, 7.273, 9.864], [1.303, 0.606, 6.509], [10.314, 9.224, 5.409], [6.351, 7.995, 12.333], [5.412, 8.695, 6.303], [7.575, 3.194, 5.55], [3.895, 6.796, 13.94], [7.238, 5.9, 16.943], [4.541, 5.891, 12.787], [7.126, 6.999, 11.411], [6.058, 0.953, 14.417], [10.08, 3.944, 9.839], [4.936, 7.294, 7.045], [5.139, 5.025, 11.593], [0.681, 4.059, 11.088], [6.409, 2.52, 7.852], [6.594, 1.3, 8.914], [6.242, 6.45, 7.492], [2.113, 4.251, 10.328], [8.523, 5.543, 8.472], [9.682, 8.616, 11.441], [10.264, 0.127, 6.293], [8.095, 1.167, 9.425], [3.644, 5.824, 15.195], [2.163, 6.608, 9.224], [3.964, 5.642, 17.905], [9.959, 8.694, 9.868], [9.132, 2.937, 5.957], [0.816, 5.0, 5.88], [6.099, 10.469, 8.103], [0.548, 8.242, 12.201], [6.217, 2.586, 6.227], [9.75, 4.507, 8.346], [9.673, 1.345, 15.331], [9.269, 3.171, 7.561], [0.504, 5.069, 7.478], [4.152, 6.164, 6.169], [0.719, 6.55, 5.316], [2.369, 10.154, 12.83], [3.755, 4.588, 6.4], [6.734, 5.421, 11.583], [2.544, 9.824, 8.474], [3.454, 4.271, 7.963], [2.647, 7.555, 13.224], [7.463, 6.754, 8.485], [4.42, 5.39, 10.178], [5.256, 1.172, 12.941], [3.888, 0.28, 6.48], [4.923, 3.544, 5.901], [2.765, 8.21, 9.161], [9.679, 10.195, 7.756], [0.897, 2.174, 18.284], [2.625, 2.38, 21.536], [-0.101, 2.372, 21.73], [4.029, 7.621, 22.026], [2.657, 0.623, 23.487], [7.909, 0.624, 23.487], [0.044, 4.061, 18.059], [8.857, 7.913, 14.229], [-0.107, 5.868, 21.735], [7.903, 4.122, 23.501], [1.418, 4.268, 19.537], [8.919, 0.654, 19.784], [4.631, 8.089, 14.6], [9.803, 8.991, 17.442], [9.276, 4.118, 22.026], [2.653, 4.12, 23.496], [0.218, 0.617, 23.545], [8.856, 2.874, 17.612], [2.616, 5.866, 21.538], [6.753, 4.185, 19.613], [7.866, 5.866, 21.54], [8.034, 5.876, 19.528], [7.876, 2.382, 21.54], [-0.1, 9.366, 21.727], [0.747, 3.399, 16.159], [3.677, 7.564, 19.944], [1.367, 2.371, 23.118], [7.906, 7.619, 23.491], [3.903, 4.06, 19.923], [5.464, 7.626, 23.556], [2.518, 5.998, 19.281], [9.705, 6.141, 13.612], [2.677, 8.008, 16.422], [9.254, 4.186, 19.809], [4.029, 4.122, 22.025], [6.618, 2.374, 23.123], [5.146, 9.371, 21.734], [4.622, 9.176, 18.016], [1.107, 10.319, 19.477], [8.795, 5.708, 17.472], [1.406, 7.785, 18.784], [1.196, 5.689, 17.394], [9.156, 7.544, 19.91], [0.214, 7.62, 23.55], [0.971, 1.303, 16.387], [5.469, 0.622, 23.548], [9.281, 7.617, 22.023], [5.462, 4.122, 23.554], [9.906, 9.427, 19.331], [4.035, 0.624, 22.022], [2.654, 7.619, 23.493], [6.613, 5.872, 23.126], [5.15, 2.375, 21.733], [7.904, 2.43, 19.339], [5.142, 5.874, 21.739], [0.778, 7.747, 16.75], [2.624, 9.37, 21.537], [5.232, 3.996, 18.301], [1.889, 4.846, 15.368], [0.654, 6.382, 14.946], [1.366, 9.367, 23.118], [2.209, 3.929, 13.707], [7.876, 9.37, 21.538], [2.546, 2.455, 19.421], [0.212, 4.118, 23.552], [9.286, 0.619, 22.02], [6.616, 9.371, 23.12], [3.732, 0.71, 19.754], [8.762, 7.247, 11.674], [1.362, 5.866, 23.122], [6.544, 6.502, 18.343], [2.849, 9.342, 19.259], [7.32, 10.418, 14.261], [7.492, 2.318, 12.016], [6.517, 2.345, 14.996], [0.788, 9.501, 15.381], [2.952, 9.718, 15.1], [2.557, 2.056, 12.948], [4.97, 3.434, 11.877], [2.562, 0.166, 17.168], [6.735, 8.384, 14.32], [4.701, 0.743, 17.539], [9.548, 9.997, 14.314], [8.309, 3.05, 15.601], [6.238, 2.017, 18.368], [4.663, 7.383, 16.993], [0.68, 2.522, 11.692], [2.225, 1.376, 14.848], [6.65, 7.003, 15.935], [6.55, 4.459, 16.704], [9.168, 1.6, 11.082], [8.772, 4.749, 14.488]]}, "notes_on_the_results": {"known_limit": "Where our DFT code holds a lanthanide's 4f shell in the core, it uses pslibrary's PAW files with an added f projector. That projector was set by agreement with VASP, so a repeat in VASP isn't wholly independent. "}, "run_times": ["melt and quench of 2 cells with the learned potential PET-MAD, 64 runs (164 atoms): 2,062 to 6,628 s each on 4 vCPUs (AMD EPYC, Intel Xeon).", "r²SCAN relaxation in our DFT code, 128 runs (164 atoms): 166 to 1,168 s each on 16 vCPUs (AMD EPYC, Intel Xeon).", "HSE06 single point in our DFT code, 4 runs (164 atoms): 522 to 1,091 s each on 16 vCPUs (AMD EPYC, Intel Xeon)."]}